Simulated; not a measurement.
{"formula": "Mg3TaIr4", "space_group": "P4/mmm", "property": "Mössbauer parameters", "of": {"nucleus": "193Ir"}, "method": {"name": "r²SCAN", "program": "dft", "known_error": "These runs use's own PAW data, which differ from the ground state's."}, "notes": ["Spin–orbit coupling is left out, which can move the gradients at and beside Ta and Ir. In our tests it moved some heavy elements' by next to nothing, and Bi's in Bi₂Se₃ by over half."], "values": {"sites": {"Ir": {"isomer_shift_mm_per_s": 0.2, "quadrupole_splitting_mm_per_s": -0.48, "Vzz_1e21_V_per_m2": -3.03, "asymmetry": 0.45, "Vzz_axis": "at right angles to c"}}}, "structure": {"cell": {"a": 4.393, "c": 6.215}, "sites": [["Mg", "1a", 0, 0, 0], ["Mg", "1b", 0, 0, 0.5], ["Mg", "1c", 0.5, 0.5, 0], ["Ta", "1d", 0.5, 0.5, 0.5], ["Ir", "4i", 0, 0.5, 0.2532]], "relaxed_in": "r²SCAN", "starting_structure": "a calculated one from the Alexandria database"}, "ground_state": {"method": "r²SCAN", "program": "dft", "energy_above_hull_meV_per_atom": 0, "magnetic_order": "none"}, "notes_on_the_results": {"notes": ["The parameters are for atoms at rest. Velocities are for the γ ray of 73 keV. The splitting has the sign of eQVzz, for the ground level's tabulated quadrupole moment Q of +751 mb (Stone, IAEA, INDC(NDS)-0833, 2021).", "At Ir, a coarser mesh of k-points changes the quadrupole splitting by 0.05 mm/s.", "By Löwdin's projections in the DFT code, Ir's d orbitals hold 8.34 electrons, and dxy + dx²−y² − (dxz + dyz)/2 − dz² is −0.14, with z along the axis of Vzz. These counts move charge from anions to cations, so they compare only between sites with like neighbours, and to about 0.03 electron. A positive imbalance makes Vzz more positive, but uneven p orbitals, which aren't counted, often outweigh it.", "The isomer shift is against Ir metal, from the density at the nucleus by a straight line that is fitted to the measured shifts of 7 sites. So few sites make the known error itself unsure, and five of them are complex ions, which we calculated in salts of our own choice."]}, "run_times": {"this_property": ["r²SCAN single point with electric field gradients (8 atoms, 3,380 k-points): 82 s on 4 vCPUs (Intel Xeon).", "r²SCAN single point with electric field gradients on a coarser k-mesh as a check (8 atoms, 1,536 k-points): 30 s on 4 vCPUs (Intel Xeon).", "r²SCAN single point (8 atoms, 720 k-points): 20 s on 4 vCPUs (AMD EPYC).", "Together these used 8.8 vCPU-minutes."]}}